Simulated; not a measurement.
{"formula": "LaRh6Bi4", "space_group": "P-6m2", "property": "relaxed structure and formation energy", "method": {"name": "r²SCAN", "program": "dft", "known_error": "On compounds other than oxides and halides in our tests, it missed measured formation enthalpies by 0.06 eV per atom and volumes by 1.6% on average. Its competing phases and elements may have used any of our builds. Put on one zero, their energies agreed within 0.13 meV per atom in nine of ten, but about one magnetic run in fifty ended in another state."}, "notes": ["A learned potential took the relaxation's first steps, and DFT finished it. No distortion of lower symmetry was looked for, except any that an order of spins or orbitals brings, so the crystal may be unstable against one.", "The values with spin–orbit coupling rest on a further run, with no atom moved. All the others leave it out. In our tests on four compounds of Pb, formation energies lay 0.12 eV per atom below measured enthalpies on average without the coupling, and 0.03 below with it.", "The hull is built from a list of measured and predicted phases of these elements, in the same method. Most of those were relaxed by a learned potential and then loosely by DFT, which in a few left the potential's cell as it was.", "In our tests the cohesive energies of 22 transition metals missed by 0.4 eV per atom on average, and a compound carries its elements' errors in proportion.", "Without spin–orbit coupling, which lowers free atoms of Tl, Pb, Bi and Po, the cohesive energy is too high.", "The states at the Fermi level are averaged over about 0.1 eV.", "A label such as Rh1 counts that element's sites, in the structure's order.", "The formation energy is relative to double hcp La, fcc Rh and rhombohedral Bi.", "Our list of phases has no other structure of this formula, so none was compared."], "structure": {"cell": {"a": 7.787, "c": 4.179}, "sites": [["La", "1a", 0, 0, 0], ["Rh", "3j", 0.5363, 0.4637, 0], ["Rh", "3k", 0.2016, 0.7984, 0.5], ["Bi", "1c", "1/3", "2/3", 0], ["Bi", "3k", 0.8088, 0.1912, 0.5]], "relaxed_in": "r²SCAN", "before_relaxation": {"source": "a calculated one from the Alexandria database", "space_group": "P-6m2", "cell": {"a": 7.847, "c": 4.204}, "sites": [["La", "1a", 0, 0, 0], ["Rh", "3j", 0.5364, 0.4636, 0], ["Rh", "3k", 0.2013, 0.7987, 0.5], ["Bi", "1c", "1/3", "2/3", 0], ["Bi", "3k", 0.8089, 0.1911, 0.5]]}}, "values": {"formation_energy_eV_per_atom": -0.269, "energy_above_hull_meV_per_atom": 83, "cohesive_energy_eV_per_atom": 4.42, "band_gap_eV": 0.0, "states_at_fermi_level_per_eV_per_atom": 0.57, "unenhanced_sommerfeld_coefficient_mJ_per_K2_per_mol_of_atoms": 1.34, "density_g_per_cm3": 12.05, "volume_Å3_per_atom": 19.95, "magnetic_order": "none", "formation_energy_with_spin_orbit_eV_per_atom": -0.211, "band_gap_with_spin_orbit_eV": 0.0, "states_at_fermi_level_with_spin_orbit_per_eV_per_atom": 0.57, "dimensions_of_bonding": 3, "is_polar": false, "nearest_neighbours_Å": {"Rh–Bi": 2.65, "La–Bi": 3.32}, "neighbours": {"La": "6 Bi at 3.32 Å and 6 Rh at 3.43 Å", "Rh1": "5 Bi (1 at 2.74 and 4 at 2.79 Å) and 6 Rh (2 at 3.05 and 4 at 3.19 Å)", "Rh2": "4 Bi (2 at 2.65 and 2 at 2.74 Å), 6 Rh (2 at 3.08 and 4 at 3.19 Å) and 2 La at 3.43 Å", "Bi1": "9 Rh at 2.74 Å [tricapped trigonal prism]", "Bi2": "6 Rh (2 at 2.65 and 4 at 2.79 Å), 2 La at 3.32 Å and 2 Bi at 3.32 Å"}, "lowest_mixture_of_other_formulas": [{"formula": "RhBi", "space_group": "P6_3/mmc", "share_of_atoms": 0.545, "formation_energy_eV_per_atom": -0.192, "structure_is_from": "the Materials Project"}, {"formula": "La2Rh3Bi2", "space_group": "I2_13", "share_of_atoms": 0.318, "formation_energy_eV_per_atom": -0.778, "structure_is_from": "Alexandria"}, {"formula": "Rh", "share_of_atoms": 0.136}], "energy_above_that_mixture_meV_per_atom": 83}, "notes_on_the_results": {"notes": ["No lower state came from starting with parallel or opposed spins."]}, "run_times": {"relaxation_and_ground_state": ["The learned potential PET-MAD, first guess at the structure, which DFT may not use (11 atoms): 14 s on 4 vCPUs (Intel Xeon).", "r²SCAN single point, 9 runs (11 atoms): from 15 s (225 k-points, light settings) to 53 s (588 k-points) on 4 vCPUs (Intel Xeon), summing to 4.8 min.", "r²SCAN single point, 5 runs (spin-polarised, light settings): from 16 s (11 atoms, 225 k-points) to 51 s (22 atoms, 162 k-points) on 16 vCPUs (Intel Xeon), summing to 2.6 min.", "r²SCAN relaxation (11 atoms, 225 k-points, 5 steps): 15 s on 16 vCPUs (Intel Xeon).", "r²SCAN single point with band energies (11 atoms, 250 k-points, bands at 120 k-points): 26 s on 16 vCPUs (Intel Xeon).", "r²SCAN single point with density of states (11 atoms, 112 k-points, 896-point k-mesh for the density of states): 48 s on 4 vCPUs (Intel Xeon).", "r²SCAN+SOC single point with density of states (11 atoms, 112 k-points, 896-point k-mesh for the density of states): 37 s on 16 vCPUs (Intel Xeon).", "Together these used 86 vCPU-minutes."]}}